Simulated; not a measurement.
{"formula": "Tl2Mn3F8", "space_group": "C2/m", "property": "relaxed structure and formation energy", "method": {"name": "r²SCAN+U (U = 1.7 eV on Mn)", "program": "our DFT code", "known_error": "On oxides and halides with a U in our tests, it missed measured formation enthalpies by 0.03 eV per atom and volumes by 1% on average. Its competing phases and elements may have used any of our builds. Put on one zero, their energies agreed within 0.13 meV per atom in nine of ten, but about one magnetic run in fifty ended in another state."}, "notes": ["A learned potential took the relaxation's first steps, and DFT finished it. No distortion of lower symmetry was looked for, except any that an order of spins or orbitals brings, so the crystal may be unstable against one.", "The values with spin–orbit coupling rest on a further run, with no atom moved and the spins started along c. All the others leave it out. In our tests on six compounds, our DFT code and VASP differed by 0.01 eV per atom on average in the coupling's effect on the formation energy.", "The hull is built from a list of measured and predicted phases of these elements, in the same method. Most of those were relaxed by a learned potential and then loosely by DFT, which in a few left the potential's cell as it was.", "The energies of the metals with a U, and of O₂, F₂ and Cl₂, each have a shift that is fitted to measured formation enthalpies.", "In our tests on fluorides of Cr and Co, the method favoured the metal's higher valence by about 0.2 eV per metal atom, which bears on the energy above the hull.", "A label such as Mn1 counts that element's sites, in the structure's order.", "The formation energy is relative to hcp Tl, Mn's fitted energy and F₂'s fitted energy.", "Our list of phases has no other structure of this formula, so none was compared.", "In our tests on five chlorides and bromides, the gap in r²SCAN with a U was up to 1.5 eV too narrow. We have tested no fluoride, whose gap may be several eV too narrow.", "With spin–orbit coupling a gap in r²SCAN+U is usually too narrow, so it needn't be nearer the real one than the gap without.", "r²SCAN+U can choose the wrong magnetic order, or give one to a crystal that really has none."], "caution": "Some of these results are doubtful; see the notes after them.", "values": {"formation_energy_eV_per_atom": -2.61, "energy_above_hull_meV_per_atom": 56, "band_gap_eV": 3.12, "gap_is_direct": false, "least_direct_gap_eV": 3.3, "density_g_per_cm3": 5.24, "volume_Å3_per_atom": 17.67, "magnetic_order": "ferromagnetic", "kind_of_order_is_decided_in_this_method": false, "net_moment_μB_per_formula_unit": 15.0, "formation_energy_with_spin_orbit_eV_per_atom": -2.58, "band_gap_with_spin_orbit_eV": 3.01, "dimensions_of_bonding": 3, "is_polar": false, "nearest_neighbours_Å": {"Mn–F": 2.1, "Tl–F": 2.62}, "neighbours": {"Tl": "6 F (3 at 2.62, 1 at 2.93 and 2 at 3.06 Å)", "Mn1": "6 F (4 at 2.10 and 2 at 2.16 Å) [MnF₆ octahedron, angles 80 to 100°]", "Mn2": "6 F (4 at 2.10 and 2 at 2.20 Å) [MnF₆ octahedron, angles 79 to 101°]", "F1": "3 Mn (1 at 2.16 and 2 at 2.20 Å) and 1 Tl at 2.93 Å", "F2": "2 Mn at 2.10 Å (99° apart) and 1 Tl at 2.62 Å", "F3": "2 Mn at 2.10 Å (103° apart) and 2 Tl at 2.62 and 3.06 Å"}, "shortest_distances_of_other_pairs_Å": {"Mn–Mn": 3.2, "Tl–Mn": 3.97}, "lowest_mixture_of_other_formulas": [{"formula": "TlMnF3", "space_group": "Pm-3m", "share_of_atoms": 0.769, "formation_energy_eV_per_atom": -2.581, "structure_is_from": "the Materials Project"}, {"formula": "MnF2", "space_group": "P4_2/mnm", "share_of_atoms": 0.231, "formation_energy_eV_per_atom": -2.953, "structure_is_from": "the Materials Project"}], "energy_above_that_mixture_meV_per_atom": 56}, "structure": {"cell": {"a": 13.099, "b": 6.594, "c": 5.639, "beta": 109.36}, "sites": [["Tl", "4i", 0.2855, 0, 0.8342], ["Mn", "2a", 0, 0, 0], ["Mn", "4h", 0, 0.2573, 0.5], ["F", "4i", 0.0853, 0, 0.4006], ["F", "4i", 0.4023, 0, 0.537], ["F", "8j", 0.0886, 0.2224, 0.884]], "relaxed_in": "r²SCAN+U (U = 1.7 eV on Mn)", "before_relaxation": {"source": "a calculated one from the Alexandria database", "space_group": "C2/m", "cell": {"a": 13.283, "b": 6.712, "c": 5.733, "beta": 109.66}, "sites": [["Tl", "4i", 0.2868, 0, 0.8326], ["Mn", "2a", 0, 0, 0], ["Mn", "4h", 0, 0.2569, 0.5], ["F", "4i", 0.0853, 0, 0.4013], ["F", "4i", 0.4031, 0, 0.5374], ["F", "8j", 0.0887, 0.2207, 0.8843]]}}, "notes_on_the_results": {"notes": ["Another state ties with parallel spins, which are shown by convention.", "Through its 6 F, Tl shares edges with 2 Tl and 3 Mn, and corners with 7 Mn. Through its 6 F, Mn1 shares edges with 2 Tl and 4 Mn, and corners with 6 Tl. Through its 6 F, Mn2 shares edges with 2 Tl and 4 Mn, and corners with 4 Tl.", "The relaxed crystal is itself among the listed phases, one from Alexandria.", "The magnetic order is undecided, since the lowest states are too close to rank with confidence.", "The gap depends on the order: in r²SCAN+U and on the same k-points, another state, with opposed spins and no net moment, has a gap that is 0.13 eV wider.", "Occupations of the d shells' natural orbitals, out of 1 for each spin, with U = 1.7 eV on Mn: Mn1, majority 1.00 × 3, 0.99 × 2 and minority 0.08, 0.07, 0.03, 0.02 × 2; Mn2, majority 1.00 × 3, 0.99 × 2 and minority 0.07 × 2, 0.03, 0.02 × 2.", "The band gap is indirect, from the zone-boundary point k = (0, 0, 0.5) to the zone-boundary point k = (1, 0, 0). Both edges of the gap belong to the majority spin. The least direct gap within one spin lies at the zone-boundary point k = (1, 0, 0). Here k is in the reciprocal axes of the conventional cell."]}, "run_times": {"relaxation_and_ground_state": ["The learned potential PET-OMat, first guess at the structure, which DFT may not use (13 atoms): 10 s on 4 vCPUs (AMD EPYC).", "Our DFT code, r²SCAN+U single point, 16 runs (spin-polarised): from 5 s (13 atoms, 30 k-points, light settings) to 23 s (26 atoms, 15 k-points, light settings) on 4 vCPUs, summing to 3.4 min.", "Our DFT code, r²SCAN+U single point, 2 runs (26 atoms, spin-polarised, light settings): 5 s (15 k-points) and 8 s (24 k-points) on 16 vCPUs (AMD EPYC).", "Our DFT code, r²SCAN+U relaxation (13 atoms, 48 k-points, spin-polarised, 7 steps): 22 s on 4 vCPUs (AMD EPYC 9R45).", "Our DFT code, r²SCAN+U relaxation, 3 runs (spin-polarised): from 13 s (13 atoms, 189 k-points, 2 steps) to 28 s (13 atoms, 192 k-points, 3 steps) on 16 vCPUs (AMD EPYC), summing to 69 s.", "Our DFT code, r²SCAN+U relaxation (13 atoms, 192 k-points, spin-polarised, 2 steps): 3 s on one H100 GPU.", "Our DFT code, r²SCAN+U single point with band energies (13 atoms, 192 k-points, bands at 90 k-points, spin-polarised): 25 s on 16 vCPUs (AMD EPYC).", "Our DFT code, r²SCAN+U single point with band energies, 2 runs (13 atoms, spin-polarised): 24 s (30 k-points, bands at 17 k-points) and 29 s (192 k-points, bands at 31 k-points) on 4 vCPUs (Intel Xeon).", "Our DFT code, r²SCAN+U+SOC single point with band energies (13 atoms, 30 k-points, bands at 17 k-points): 97 s on 4 vCPUs (AMD EPYC 9R45).", "Our DFT code, r²SCAN+U+SOC single point with band energies (13 atoms, 30 k-points, with a search for the band edges over many further k-points): 2.8 min on 16 vCPUs (AMD EPYC).", "Together these used 98 vCPU-minutes and 3 s of an H100."]}}